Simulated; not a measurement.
{"formula": "BiIBr4", "space_group": "C2/c", "property": "one free layer's structure and bands, and the energy to peel it off the crystal", "method": {"name": "r²SCAN+rVV10, with HSE06 for the gap that is marked so", "program": "dft", "known_error": "In our tests its exfoliation energies lay within the wide scatter of measurements for three crystals and 35% under the one measurement for a fourth, the gaps of 11 monolayers were on average a fifth narrower than tunnelling spectra give on a substrate (which itself narrows them), and the ionisation energies of three dichalcogenides were within 0.15 eV of the usual values on a substrate, so that with the narrow gaps their affinities came out 0.4 to 0.6 eV too large, while wide-gap BN's ionisation energy was 1.5 eV too small. Those tests were all without HSE06."}, "notes": ["Here k is in the reciprocal vectors of the layer's cell.", "The layer's other figures leave out spin–orbit coupling.", "The shortest contact between the crystal's layers is Br–Br.", "The layer was relaxed with about 14 Å of vacuum between its images, keeping its symmetry, and wasn't tested for distortions or unstable vibrations. Its cell is converged to about 0.3% by its stress, with any steps made between relaxations in fixed cells.", "The space group and the ground state are the bulk crystal's, as are the sizes of the errors in the later notes, though their warnings about the method hold for the layer too.", "The remaining notes are on the crystal's structure and ground state.", "The gap of a halide in r²SCAN+rVV10 is typically 25 to 35% too narrow, by our tests.", "With spin–orbit coupling a gap in r²SCAN+rVV10 is usually too narrow, so it needn't be nearer the real one than the gap without."], "caution": "Some of these results are doubtful; see the notes after them.", "values": {"exfoliation_energy_meV_per_Å2": 8.1, "exfoliation_energy_meV_per_atom": 31, "exfoliation_energy_from_a_better_stacking_meV_per_Å2": 10.7, "layer_band_gap_eV": 2.33, "layer_gap_is_direct": true, "layer_valence_top_at": "k = (0.5, 0)", "layer_conduction_bottom_at": "k = (0.5, 0)", "layer_band_gap_hse06_eV": 2.94, "layer_band_gap_with_spin_orbit_eV": 1.61, "layer_ionisation_energy_eV": 6.9, "layer_electron_affinity_eV": 4.57, "layer_magnetic_order": "none", "layer_thickness_between_outermost_nuclei_Å": 6.74, "layer_strain_when_freed_percent": {"least": 0.0, "greatest": 0.8}, "layer_spacing_in_the_crystal_Å": 10.22, "shortest_contact_between_layers_Å": 3.77}, "structure": {"free_layer": {"layer_group_in_its_standard_setting": "p112/a", "cell": {"a": 6.574, "b": 7.003, "gamma": 93.17}, "columns": ["element", "x", "y", "height_Å"], "atoms": [["Bi", 0.0, 0.25, -1.203], ["Bi", 0.0, 0.75, 1.203], ["I", 0.5, 0.25, -3.37], ["I", 0.5, 0.75, 3.37], ["Br", 0.1618, 0.0069, -3.316], ["Br", 0.8382, 0.4931, -3.316], ["Br", 0.2568, 0.5941, -0.726], ["Br", 0.7432, 0.9059, -0.726], ["Br", 0.2568, 0.0941, 0.726], ["Br", 0.7432, 0.4059, 0.726], ["Br", 0.1618, 0.5069, 3.316], ["Br", 0.8382, 0.9931, 3.316]], "relaxed_in": "r²SCAN+rVV10"}, "bulk_crystal": {"cell": {"a": 6.532, "b": 20.442, "c": 6.994, "beta": 92.8}, "sites": [["Bi", "4e", 0, 0.0588, 0.25], ["I", "4e", 0, 0.6652, 0.25], ["Br", "8f", 0.162, 0.1623, 0.0061], ["Br", "8f", 0.2576, 0.036, 0.5937]], "relaxed_in": "r²SCAN+rVV10", "starting_structure": "a calculated one from the Alexandria database"}}, "ground_state": {"method": "r²SCAN+rVV10", "program": "dft", "energy_above_hull_meV_per_atom": 50, "magnetic_order": "none"}, "notes_on_the_results": {"notes": ["By an estimate from runs of rigid layers, the crystal would gain 2.6 meV/Å² by sliding its layers to another stacking.", "Where the edges lie is less sure than the gap, since other valleys may come close.", "In HSE06, by the DFT code, at the same positions and without spin–orbit coupling, the layer's gap is 2.94 eV, direct or nearly so. The crystal's gap in HSE06 is 2.69 eV.", "In the DFT code's r²SCAN+rVV10, the layer's gap is 1.61 eV with spin–orbit coupling and 2.33 eV without.", "The remaining notes are on the crystal's structure and ground state.", "The crystal's relaxation moved far from the starting structure."]}, "run_times": {"this_property": ["r²SCAN+rVV10 single point, 7 runs (12 atoms): from 13 s (9 k-points, cell with vacuum) to 32 s (48 k-points) on 4 vCPUs (Intel Xeon), summing to 2.8 min.", "r²SCAN+rVV10 single point, 2 runs (12 atoms, 48 k-points): 4 to 13 s each on 16 vCPUs (AMD EPYC).", "r²SCAN+rVV10 relaxation in a fixed cell, 5 runs (12 atoms, 16 k-points, cell with vacuum): from 8 s (4 steps) to 20 s (5 steps) on 16 vCPUs, summing to 57 s.", "r²SCAN+rVV10 single point with band energies, 4 runs (12 atoms, cell with vacuum): from 8 s (12 k-points, bands at 11 k-points) to 16 s (16 k-points, bands at 41 k-points) on 16 vCPUs, summing to 54 s.", "HSE06 single point with band energies, 2 runs (12 atoms): 11 s (9 k-points, bands at 4 k-points, cell with vacuum) and 21 s (36 k-points, bands at 3 k-points) on 32 vCPUs (AMD EPYC).", "r²SCAN+rVV10+SOC single point with band energies, 2 runs (12 atoms, 9 k-points, cell with vacuum): 11 s (bands at 12 k-points) and 34 s (with a search for the band edges over many further k-points) on 16 vCPUs.", "Together these used 74 vCPU-minutes."]}}